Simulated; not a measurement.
{"formula": "LaCeOs2P2O2", "space_group": "P4mm", "property": "Bader charges", "method": {"name": "r²SCAN, with Bader's analysis of the density", "program": "our DFT code", "known_error": "In our tests on over 100 crystals, our DFT code's and VASP's mean charges of an element differed by 0.01 e in the median, and by about 0.3 e at most, in perchlorates, where our DFT code's match a calculation with all the electrons."}, "notes": ["Sites are numbered by element in the order of the structure's list, and are given only where an element's atoms differ by 0.05 e or more.", "A Bader charge is not an oxidation state: in a salt it's usually smaller, and in an alloy it also counts how the atoms share the space.", "Our own script averages the atoms' charges, and gives any maximum of the density on a bond between two like atoms of a non-metal or metalloid to those atoms.", "Electrons between the atoms, as in an electride, count as an atom's unless the density has a maximum there.", "The values leave out spin–orbit coupling.", "The remaining notes are on the crystal's structure and ground state.", "r²SCAN leaves the 4f electron of trivalent Ce at the Fermi level, which can make an insulator a metal. A partly filled 4f shell has several states in r²SCAN, and a calculation can end in one that is up to 0.1 eV per atom above the lowest.", "r²SCAN can give a metal moments that are too large, or that the real one lacks, and can choose the wrong order."], "caution": "The crystal's structure or ground state is in some doubt; see the notes after the results.", "values": {"mean_charges_e": {"La": 2.0, "Ce": 2.07, "Os": -0.27, "P": -0.44, "O": -1.32}, "charges_of_unlike_sites_e": {"P1": -0.42, "P2": -0.47}, "mean_basin_volumes_Å3": {"La": 19.0, "Ce": 17.8, "Os": 18.4, "P": 18.1, "O": 12.9}}, "structure": {"cell": {"a": 4.048, "c": 8.276}, "sites": [["La", "1a", 0, 0, 0], ["Ce", "1b", 0.5, 0.5, 0.2937], ["Os", "2c", 0.5, 0, 0.6432], ["P", "1a", 0, 0, 0.5031], ["P", "1b", 0.5, 0.5, 0.7849], ["O", "2c", 0.5, 0, 0.1542]], "relaxed_in": "r²SCAN", "starting_structure": "a calculated one from the Open Quantum Materials Database"}, "ground_state": {"method": "r²SCAN", "program": "our DFT code", "energy_above_hull_meV_per_atom": 0, "magnetic_order": "antiferromagnetic", "kind_of_order_is_decided_in_this_method": false}, "notes_on_the_results": {"notes": ["The remaining notes are on the crystal's structure and ground state.", "The magnetic order is undecided, since the lowest states are too close to rank with confidence."]}, "run_times": {"this_property": ["Our DFT code, r²SCAN single point with Bader charges (16 atoms, 350 k-points, spin-polarised): 89 s on 16 vCPUs (Intel Xeon)."]}}